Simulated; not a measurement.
{"formula": "CuInTe2", "space_group": "I-42d", "property": "Bader charges", "method": {"name": "r²SCAN+rVV10, with Bader's analysis of the density", "program": "our DFT code", "known_error": "In our tests on over 100 crystals, our DFT code's and VASP's mean charges of an element differed by 0.01 e in the median, and by about 0.3 e at most, in perchlorates, where our DFT code's match a calculation with all the electrons."}, "notes": ["A Bader charge is not an oxidation state: in a salt it's usually smaller, and in an alloy it also counts how the atoms share the space.", "Our own script averages the atoms' charges, and gives any maximum of the density on a bond between two like atoms of a non-metal or metalloid to those atoms.", "The values leave out spin–orbit coupling.", "The remaining notes are on the crystal's structure and ground state.", "The ground state's two gaps alone don't show whether spin–orbit coupling has inverted the bands.", "r²SCAN+rVV10 puts Cu's and Ag's filled d levels too high, so such a compound's gap is typically 0.6 to 1.1 eV too narrow, and can close.", "With spin–orbit coupling a gap in r²SCAN+rVV10 is usually too narrow, unless the bands are inverted, so it needn't be nearer the real one than the gap without."], "values": {"mean_charges_e": {"Cu": 0.21, "In": 0.79, "Te": -0.5}, "mean_basin_volumes_Å3": {"Cu": 17.1, "In": 24.6, "Te": 38.8}}, "structure": {"cell": {"a": 6.199, "c": 12.415}, "sites": [["Cu", "4a", 0, 0, 0], ["In", "4b", 0, 0, 0.5], ["Te", "8d", 0.2156, 0.25, 0.125]], "relaxed_in": "r²SCAN+rVV10", "starting_structure": "a measured one from the Crystallography Open Database"}, "ground_state": {"method": "r²SCAN+rVV10", "program": "our DFT code", "energy_above_hull_meV_per_atom": 0, "magnetic_order": "none"}, "run_times": {"this_property": ["Our DFT code, r²SCAN+rVV10 single point with Bader charges (8 atoms, 144 k-points): 25 s on 4 vCPUs (AMD EPYC)."]}}